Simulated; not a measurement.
{"formula": "BaBiSbO6", "space_group": "P-31c", "property": "point defect", "of": {"defect": "K on Ba's site"}, "method": {"name": "r²SCAN supercell at one k-point, searched from several starting structures in PBEsol, corrected for its size, and set against HSE06's band edges", "program": "VASP 6.6.1, with our DFT code for the band edges and the permittivity, and pydefect 0.10.1 for the correction", "known_error": "Twenty-four acceptors' levels were 0.26 eV from measured ones on average, and mostly too deep, and localised holes were up to 0.8 eV too deep; formation energies were 0.5 eV off for Schottky and Frenkel pairs, nearly all in halides, and a like calculation of neutral oxygen vacancies was 0.8 eV off."}, "notes": ["Charges from +3 to −1 were calculated, in a supercell of 54 atoms whose images lie 9.5 Å apart. There, at one mean-value k-point, away from Γ, VASP relaxed 15 defect structures with PBEsol, and then, with r²SCAN, the best at each charge that the defect held. A relaxation stops, often at its first step in the second functional, once it is predicted to gain under 4 meV more in the first or 8 meV in the second, and that gain is counted. One that runs out of steps may have up to 50 meV left. The size correction (after Kumagai and Oba) uses a static permittivity of 8.1 to 11.6 by axis.", "This K has no valence electron left to give once the defect's charge is −1, so at +1 the further holes are on the host's atoms. Only the nearest neighbours are listed, so longer bonds may be left out. In such a compound of Bi, HSE06's gap may be too wide as well as too narrow, and the levels' depths err with it. The edges' error also passes into the formation energies of charged states, and of those with a shallow or localised carrier.", "The remaining notes are on the crystal's structure and ground state.", "The gap in r²SCAN is typically 20 to 30% too narrow, by our tests."], "caution": "Some of these results are doubtful; see the notes after them.", "values": {"host_band_gap_eV": 3.36, "stable_charges": null, "transition_levels": [{"charges": "+1/0", "above_valence_band_eV": null, "below_conduction_band_eV": null}, {"charges": "0/-1", "above_valence_band_eV": null, "below_conduction_band_eV": null}], "formation_energy_with_fermi_level_at_valence_band_top_eV": {"+1": null, "0": 2.35, "-1": 3.42}, "formation_energy_with_fermi_level_in_mid_gap_eV": 1.75, "growth_for_these_energies": {"chemical_potentials_from_elements_at_0_K_eV": {"K": -3.13, "Ba": -6.51}, "in_equilibrium_with": ["solid BaBi₂O₆ (structure by analogy)", "solid Bi₄O₇ from the Materials Project", "solid Ba₂Bi₂O₇ (structure by analogy)", "solid KBa₂Bi₃O₉ from the Materials Project"]}, "unpaired_electrons": {"+1": null, "0": 1, "-1": 0}, "capture_of_a_carrier": {"charge_before": 0, "captures": "electron", "zero_phonon_line_eV": 2.29, "relaxation_energy_eV": 1.05, "mean_phonon_energy_meV": 49, "huang_rhys_factor": 21.5, "classical_barrier_to_nonradiative_capture_eV": 0.36, "emission_peak_if_radiative_eV": 1.23, "emission_width_at_300_K_eV": 0.62}}, "structure": {"cell": {"a": 5.469, "c": 11.574}, "sites": [["Ba", "2b", 0, 0, 0], ["Bi", "2c", "1/3", "2/3", 0.25], ["Sb", "2d", "2/3", "1/3", 0.25], ["O", "12i", 0.0149, 0.39, 0.6507]], "relaxed_in": "r²SCAN", "starting_structure": "a calculated one from the Alexandria database"}, "ground_state": {"method": "r²SCAN", "program": "our DFT code", "energy_above_hull_meV_per_atom": 3, "magnetic_order": "none"}, "notes_on_the_results": {"notes": ["Aligned by the mean electrostatic potential, HSE06's valence-band top lies 0.77 eV below r²SCAN's, and its conduction-band bottom 0.26 eV above r²SCAN's, whose gap is 2.32 eV with the supercell's settings. These values leave out spin–orbit coupling, which widens the ground state's gap by 0.03 eV. Unless it is said below, a deep level stays put while those edges move, so its depth changes by that edge's shift.", "The level (+1/0) isn't settled, since if the localised hole comes out too deep, it comes out too near the valence band. At the level (0/−1) the hole is localised on a single O (one with 1 Bi, 1 K and 1 Sb neighbours). Its energy is taken from the orbital that it empties, in the distorted cell with that orbital filled, since r²SCAN would spread it out, and moves with the valence-band top from r²SCAN to HSE06.", "At a charge of −1, it has 6 O at 2.75 Å, where Ba had 6 O at 2.72 Å. At a charge of +1, it has 6 O at 2.63 to 2.80 Å, where Ba had 6 O at 2.72 Å, and one O atom has moved 1.2 Å off its site, and two O have formed a bond of 1.51 Å. At a charge of 0 the defect has the localised hole. 80% of its orbital is on one O, with 8% on another O nearby. The first O's bond to Sb, of 1.99 Å, lengthens by 0.08 Å, its bond to Bi, of 2.10 Å, lengthens by 0.15 Å, and its bond to K, of 2.75 Å, lengthens by 0.05 Å.", "By these energies the crystal can't form from O₂ at 1000 K and 1 bar (−1.10 eV for O), so, of the growths that its competing phases allow, the one that needs the least of that gas is taken, whether or not it is the best. These energies put the crystal 3 meV per atom above its competing phases of other formulas, which is within the functional's error, so it is taken as level with them, which narrows the chemical potentials' range or fixes them.", "At a charge of 0 the defect can capture an electron from the conduction-band bottom, which frees 2.29 eV. The atoms then move, by 3.3 amu^½ Å in mass-weighted distance, and give 1.05 eV to phonons, so the emission peaks at 1.23 eV. Of that relaxation, 0.34 eV is the correction for the cell's size, mostly for the ions' polarisation beyond it. The motion and its forces are only those within the cell. By the forces that set off that motion, the phonons' mean energy is 49 meV, and so the Huang–Rhys factor is 21. That makes the band 0.54 eV wide at half its height in the cold, and 0.62 eV at 300 K. The two states' parabolas cross 0.36 eV up, which is the classical barrier to capture without light. Any error in HSE06's gap passes into these energies. Stiff modes rule the phonons' mean energy, so the Huang–Rhys factor is a lower bound. The electron is taken from its band's edge, though by this method it first traps itself in this crystal, by 0.37 eV, which would lower the zero-phonon line by as much. In our tests in GaN, this method's emission peaks were 0.15 to 0.9 eV too low.", "Where this defect's charge is +1, an atom has left its site, or a carrier lies some way off, so the defect has no clear centre. The size correction's point charge is then put at whichever of several places, among the defect's parts, makes the correction largest. One point charge describes so extended a defect only roughly, so that energy and its levels are less sure.", "A state at a charge of +2 isn't counted, since this method can't put a further, loosely held hole on the same footing as the trapped first one.", "By this method a hole also traps itself in the perfect crystal, by 0.76 eV, so no more than the rest of its depth binds it to the defect.", "With two or more holes, this defect may have a lower structure than the search found, since two O atoms can then bond, and not every pair was tried. So the values that this is likeliest to change aren't given, and the others are for the structures that were found.", "At one or more charges, the potentials at the distant atoms, on which the correction for the supercell's size is aligned, disagree among themselves. So that correction is unusually uncertain there, and the values that it's likeliest to spoil aren't given."]}, "run_times": {"this_property": ["Our DFT code, r²SCAN single point (18 atoms, 48 k-points): 9 s on 4 vCPUs (AMD EPYC).", "Our DFT code, HSE06 single point with band energies (18 atoms, 48 k-points, bands at 1 k-point): 61 s on 16 vCPUs (AMD EPYC).", "Our DFT code, r²SCAN single point with band energies (18 atoms, 75 k-points, bands at 4 k-points): 12 s on 4 vCPUs (AMD EPYC).", "Our DFT code, r²SCAN DFPT Γ-point phonons, permittivity and Born charges with their ground state (18 atoms, 75 k-points, further k-points of its own for the field's response): 55 s on 16 vCPUs (AMD EPYC).", "pydefect, finite-size charge corrections, 19 runs: 2 to 3 s each on 4 vCPUs (AMD EPYC), summing to 43 s.", "Its runs, timed or not, include those on the perfect crystal, and any on an element, but not those behind its hull of competing phases."]}}